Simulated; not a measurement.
{"formula": "Rb3Y2NpSe6", "space_group": "C2/m", "property": "band gap", "method": {"name": "HSE06, without phonons or spin–orbit coupling", "program": "dft", "known_error": "We have no test on such magnets, and in our tests on four magnetic dioxides of actinides HSE06 missed the measured gap by 0.3 eV on average."}, "notes": ["Whether the gap is direct is judged in the zone of the magnetic cell, which is twice as large as the crystal's primitive cell and folds its bands.", "Spin–orbit coupling, which is left out, splits a partly filled f shell, and may change this gap markedly.", "The remaining notes are on the crystal's structure and ground state.", "A partly filled 5f shell has several states in r²SCAN, and a calculation can end in one that is up to 0.1 eV per atom above the lowest, with another gap and another ranking of the magnetic orders.", "The ground state's moments on neptunium are the spins alone, without the orbital moments that spin–orbit coupling brings. The real moments on neptunium, and their order, may be quite different, or they may vanish.", "r²SCAN puts the filled 5f levels of neptunium too high and the empty ones too low, so the real gap may be much wider than r²SCAN's.", "r²SCAN+rVV10 can choose the wrong magnetic order, or give one to a crystal that really has none."], "caution": "The crystal's structure or ground state is in some doubt; see the notes after the results.", "values": {"band_gap_eV": 2.14, "gap_type": "indirect", "least_direct_gap_eV": 2.19, "band_gap_with_spin_orbit_eV": null}, "structure": {"cell": {"a": 7.349, "b": 12.741, "c": 8.271, "beta": 107.29}, "sites": [["Rb", "2a", 0, 0, 0], ["Rb", "4g", 0, 0.3346, 0], ["Y", "4h", 0, 0.1671, 0.5], ["Np", "2d", 0, 0.5, 0.5], ["Se", "4i", 0.2266, 0, 0.6988], ["Se", "8j", 0.2361, 0.3298, 0.6992]], "relaxed_in": "r²SCAN+rVV10", "starting_structure": "a calculated one from the Alexandria database"}, "ground_state": {"method": "r²SCAN+rVV10", "program": "dft", "energy_above_hull_meV_per_atom": 2, "band_gap_eV": 1.2, "band_gap_with_spin_orbit_eV": 1.05, "magnetic_order": "antiferromagnetic", "kind_of_order_is_decided_in_this_method": false}, "notes_on_the_results": {"notes": ["HSE06 with spin–orbit coupling isn't set up here for magnets. The change that the coupling makes in r²SCAN+rVV10 would leave a gap of 1.99 eV, but what it does to this partly filled shell there needn't hold in HSE06.", "The remaining notes are on the crystal's structure and ground state.", "The ground state's band edges weren't searched for again with spin–orbit coupling, so its gap with that may be too wide."]}, "run_times": {"this_property": ["HSE06 single point with band energies, 2 runs (24 atoms, 12 k-points, bands at 3 k-points, spin-polarised): 16 to 74 min each on 32 vCPUs (Intel Xeon).", "PBEsol+U single point, 2 runs (24 atoms, 4 k-points, spin-polarised): 31 s to 1.9 min each on 4 vCPUs (Intel Xeon).", "PBEsol+U single point (24 atoms, 4 k-points, spin-polarised): 2.1 min on 16 vCPUs (Intel Xeon).", "PBEsol+U search for the lowest filling of the orbitals (24 atoms, 4 k-points, spin-polarised, light settings): 3.0 min on 4 vCPUs (Intel Xeon).", "Together these used 49 vCPU-hours."]}}